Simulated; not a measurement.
{"property": "binding energies and charge levels of a defect pair", "host": "bulk 2H-WSe₂", "formula": "WSe2", "space_group": "P6_3/mmc", "defect": "O on a site of Se next to Re on a site of W", "symbol": "O_Se–Re_W", "method": "The defects' values and the gaps are calculated by DFT, and not measured. The main ones are the hybrid HSE06's, with r²SCAN's beside them where those were obtained. The program is the DFT code, a plane-wave PAW code, at 420 eV, with one mean-value k-point in each supercell. In every functional the cell is held at the measured lattice, and the host's sites and the distances between them are r²SCAN's. At each charge r²SCAN relaxed many starts in the small cell (sites, bonds made or broken, spins and random moves), and the best of those in the main cell. HSE06 then relaxed the best few at the charges that might be stable, with further starts where a carrier might settle on one atom. Charged cells have Kumagai and Oba's correction (Phys. Rev. B 89, 195205), by our own code, with the static permittivity. Band edges are the perfect crystal's in the same functional, a hybrid's from a coarse mesh plus r²SCAN's change to a fine one, and they aren't shifted to the measured gap. As a check of the size, r²SCAN's lowest structures were relaxed again in the large cell. There is no spin–orbit coupling, dispersion term or vibrational energy. Each run's spin is collinear and fixed. Open shells with no net spin were tried only on dangling bonds in a covalent crystal, or where some moments had turned over by themselves. Holes on separate anions were mostly tried only with parallel spins, so their net spin is undecided.", "known_error": "Against 60 measured levels of pairs, most of them in Si and none a deep one in an oxide, this method's HSE06 missed by 0.09 eV on average and by at most 0.42, so close levels or spins may be in the wrong order, and 14 of the 60 came out metastable or at or beyond a band's edge. Against 18 measured binding energies HSE06 missed by 0.21 eV on average and by at most 0.74, nearly always binding too strongly. Other functionals' values weren't checked against measurements. Levels in wide-gap oxides and nitrides are probably less sure, since they move with the share of exact exchange. The large cell moved about 95% of r²SCAN's levels and bindings by 0.09 eV or less, though it tends to move a layered host's further. Searching 61 defects again, with three times the random moves, found a lower state in HSE06 for 5 of them, by 0.2 to 0.5 eV, and at 7 of 183 stable charges.", "definitions": "The two parts are nearest neighbours of their kinds of site, and an interstitial lies beside its partner or on an atom beside it. A binding energy is the separate parts' energy less the pair's, so it's positive where they attract. At a fixed charge the parts share it in the cheapest way that their counted states allow, which may leave a hole (h⁺) or an electron (e⁻) to the crystal. At a given Fermi level each has its own stable charge, and electrons come and go at that level. A neutral defect is the lowest of its neutral state and its charged ones with their carriers given to the crystal, at the band's edge or self-trapped. Each charge has the lowest sites, shape and spin that were found for it, so a level may join states on unlike sites. Levels are thermodynamic. Stable charges, structures and unlabelled values are HSE06's. A level at or just beyond an edge is of a localised state, and may lie inside the real gap, above all where HSE06's is too narrow. Another functional's values are for the same charges, from its own valence band, and may lie outside its own gap. They're left out where no such state was obtained in it, or its lowest isn't counted. A state isn't counted if a carrier has over 30% of its weight spread on the far half of the atoms, so shallow, hydrogen-like levels are missing, and such a donor or acceptor shows as charged across the gap. Nor is one in which the host breaks down at an extreme charge, by joining its anions with more holes than the parts bring or by further atoms leaving their sites, though most that have a milder charge's shape do count, as do most pairs with v_O at +2. Such states weren't searched in full. A state's energy is its cell's less the perfect cell's, with its electrons exchanged at the valence band's top and no reservoir for its atoms. Its nearest atoms are in Å from its middle. An atom's moment is the spin in its share of the cell, which can be a neighbour's dangling bond's. A small v is a vacancy.", "notes_with_values_in_HSE06_unless_they_name_another_method": ["Some of these results are doubtful; see the notes after them."], "band_gap_eV": {"HSE06": 1.45, "r2SCAN": 1.1}, "binding_energies": {"at_fixed_charge": [{"reaction": "O_Se(0) + Re_W(+1) → O_Se–Re_W(+1)", "binding_eV": {"HSE06": -0.28, "r2SCAN": -0.27, "r2SCAN_in_the_large_cell": -0.25}}, {"reaction": "O_Se(0) + Re_W(0) → O_Se–Re_W(0)", "binding_eV": {"HSE06": -0.13, "r2SCAN": -0.16, "r2SCAN_in_the_large_cell": -0.16}}, {"reaction": "O_Se(0) + Re_W(-1) → O_Se–Re_W(-1)", "binding_eV": {"HSE06": -0.15, "r2SCAN": -0.21, "r2SCAN_in_the_large_cell": -0.21}}], "by_fermi_level_in_HSE06": [{"fermi_level": "the valence band's top", "reaction": "O_Se(0) + Re_W(+1) → O_Se–Re_W(+1)", "binding_eV": {"HSE06": -0.28}}, {"fermi_level": "mid-gap", "reaction": "O_Se(0) + Re_W(+1) → O_Se–Re_W(+1)", "binding_eV": {"HSE06": -0.28}}, {"fermi_level": "the conduction band's bottom", "reaction": "O_Se(0) + Re_W(-1) → O_Se–Re_W(-1)", "binding_eV": {"HSE06": -0.15}}], "between_neutral_defects_in_HSE06": {"binding_eV": {"HSE06": -0.13}, "with_their_carriers_in_the_crystal": []}}, "stable_charges_in_HSE06": [1, 0, -1], "charge_transition_levels": [{"transition": "(+1/0)", "above_valence_band_eV": {"HSE06": 0.93, "r2SCAN": 0.8, "r2SCAN_in_the_large_cell": 0.84}, "below_conduction_band_in_HSE06_eV": 0.52}, {"transition": "(0/-1)", "above_valence_band_eV": {"HSE06": 1.43, "r2SCAN": 1.22, "r2SCAN_in_the_large_cell": 1.22}, "below_conduction_band_in_HSE06_eV": 0.01}], "parts_alone": {"O_Se": {"stable_charges_in_HSE06": [0], "charge_transition_levels": []}, "Re_W": {"stable_charges_in_HSE06": [1, 0, -1], "charge_transition_levels": [{"transition": "(+1/0)", "above_valence_band_eV": {"HSE06": 1.09, "r2SCAN": 0.91, "r2SCAN_in_the_large_cell": 0.94}, "below_conduction_band_in_HSE06_eV": 0.36}, {"transition": "(0/-1)", "above_valence_band_eV": {"HSE06": 1.41, "r2SCAN": 1.17, "r2SCAN_in_the_large_cell": 1.18}, "below_conduction_band_in_HSE06_eV": 0.04}]}}, "states": [{"method": "HSE06", "charge": 1, "stable_for_fermi_levels_eV": [0.0, 0.93], "net_spin_μB": 0, "structure": "One Re lies on a 6-fold site of W, with 1 O at 2.07 Å, 5 Se at 2.49 to 2.51 Å and 2 W at 3.08 Å. One O lies 0.68 Å from a 3-fold site of Se, with 2 W at 2.06 Å and 1 Re at 2.07 Å. Those two atoms are 2.07 Å apart.", "energy_eV": {"HSE06": 4421.776}, "of_which_Kumagai_Oba_correction_eV": 0.046, "nearest_atoms": ["Re 0.77 -0.45 -0.53", "O -0.77 0.45 0.53", "W -2.31 -0.44 -0.51", "W -0.77 2.22 -0.51", "Se 2.48 0.43 -2.11", "Se 0.87 -2.37 -2.11", "Se -0.76 0.44 -2.29", "Se 2.41 0.43 1.17", "Se 0.83 -2.31 1.16", "W 2.49 2.33 -0.46", "W -0.77 -3.33 -0.47", "Se 0.82 3.22 1.19", "Se -2.38 -2.32 1.18", "Se -3.97 0.44 1.18", "Se -2.37 3.23 1.18", "W 4.12 -0.50 -0.45", "W 2.50 -3.33 -0.45"]}, {"method": "HSE06", "charge": 0, "stable_for_fermi_levels_eV": [0.93, 1.43], "net_spin_μB": 1, "structure": "One Re lies on a 6-fold site of W, with 1 O at 2.06 Å, 5 Se at 2.46 to 2.54 Å and 2 W at 2.99 Å. One O lies 0.65 Å from a 3-fold site of Se, with 2 W at 2.05 Å and 1 Re at 2.06 Å. Those two atoms are 2.06 Å apart. Its largest moments, in μB, are 0.59 on Re.", "energy_eV": {"HSE06": 4422.709}, "of_which_Kumagai_Oba_correction_eV": 0, "nearest_atoms": ["Re 0.75 -0.43 -0.55", "O -0.75 0.43 0.55", "W -0.70 2.17 -0.53", "W -2.23 -0.48 -0.53", "Se -0.72 0.42 -2.33", "Se 1.03 -2.40 -2.09", "Se 2.59 0.31 -2.09", "Se 0.98 -2.34 1.11", "Se 2.52 0.32 1.11", "Se -3.89 0.39 1.17", "Se -2.28 3.17 1.17", "Se 0.93 3.14 1.17", "Se -2.26 -2.38 1.16", "W 2.61 2.25 -0.48", "W -0.65 -3.38 -0.49"], "next_state_found": {"method": "HSE06", "higher_by_eV": {"HSE06": 0.17}, "net_spin_μB": 1, "structure": "One O lies 0.70 Å from a 3-fold site of Se, with 2 W at 2.05 to 2.08 Å and 1 Re at 2.09 Å. One Re lies on a 6-fold site of W, with 1 O at 2.09 Å, 5 Se at 2.46 to 2.53 Å and 2 W at 3.04 to 3.14 Å. Those two atoms are 2.09 Å apart. Its largest moments, in μB, are 0.49 on Re, 0.24 on W and 0.11 on W."}}, {"method": "HSE06", "charge": -1, "stable_for_fermi_levels_eV": [1.43, 1.45], "net_spin_μB": 0, "structure": "One O lies 0.61 Å from a 3-fold site of Se, with 2 W at 2.05 Å and 1 Re at 2.07 Å. One Re lies 0.39 Å from a 6-fold site of W, with 1 O at 2.07 Å, 5 Se at 2.43 to 2.56 Å and 2 W at 2.90 to 2.91 Å. Those two atoms are 2.07 Å apart.", "energy_eV": {"HSE06": 4424.144}, "of_which_Kumagai_Oba_correction_eV": 0.22, "nearest_atoms": ["O -0.74 0.42 0.59", "Re 0.74 -0.42 -0.59", "W -0.64 2.12 -0.55", "W -2.17 -0.50 -0.55", "Se -0.68 0.39 -2.37", "Se 1.15 -2.42 -2.07", "Se 2.68 0.21 -2.07", "Se 1.10 -2.35 1.05", "Se 2.60 0.22 1.05", "Se -2.21 3.13 1.15", "Se -3.82 0.35 1.15", "Se 1.01 3.07 1.14", "Se -2.17 -2.41 1.14", "W 2.69 2.18 -0.50", "W -0.55 -3.41 -0.51"], "next_state_found": {"method": "HSE06", "higher_by_eV": {"HSE06": 0.2}, "net_spin_μB": 0, "structure": "One O lies 0.73 Å from a 3-fold site of Se, with 2 W at 2.05 to 2.08 Å and 1 Re at 2.13 Å. One Re lies 0.31 Å from a 6-fold site of W, with 1 O at 2.13 Å, 5 Se at 2.43 to 2.55 Å and 3 W at 2.97 to 3.12 Å. Those two atoms are 2.13 Å apart."}}], "search": {"charges_tried": [-3, -2, -1, 0, 1, 2, 3], "r2SCAN_relaxations_in_the_small_cell": 277, "r2SCAN_relaxations_in_the_main_cell": 20, "HSE06_relaxations": 6}, "host_crystal": {"lattice": "measured (Schutte et al., Journal of Solid State Chemistry, 1987, doi:10.1016/0022-4596(87)90057-0), with the atoms relaxed in r²SCAN", "primitive_cell_Å": ["3.2820 0.0000 0.0000", "-1.6410 2.8423 0.0000", "0.0000 0.0000 12.9600"], "atoms_Å": ["W 0.0000 1.8949 3.2400", "W 1.6410 0.9474 9.7200", "Se 0.0000 1.8949 8.0526", "Se 1.6410 0.9474 4.9074", "Se 1.6410 0.9474 1.5726", "Se 0.0000 1.8949 11.3874"], "static_permittivity_in_r2SCAN_xx_yy_zz": [14.7, 14.7, 6.8], "supercells": {"small": {"atoms": 72, "nearest_image_Å": 11.4}, "main": {"atoms": 120, "nearest_image_Å": 13.1, "matrix": [[0, -4, 0], [1, 0, 1], [-5, -3, 0]], "k_point": [0.23, 0.27, 0.25]}, "large": {"atoms": 240, "nearest_image_Å": 18.3}}}, "notes_on_the_results": {"notes_with_values_in_HSE06_unless_they_name_another_method": ["HSE06's donor level of Re_W is probably too deep, since a review's effective-mass estimate (Krasheninnikov and others, Beilstein J. Nanotechnol. 17, 454) is 0.1 to 0.2 eV for the ionisation of such dopants in bulk crystals like MoS₂."]}, "run_times": ["search of many r²SCAN relaxations, four at a time, in the small cell, 10 runs (72 atoms): 1,494 to 3,523 s each on 16 vCPUs (AMD EPYC, Intel Xeon).", "r²SCAN relaxation, in the main cell, 27 runs: 88 to 328 s each on 8 vCPUs (AMD EPYC, Intel Xeon).", "HSE06 band edges, in the primitive cell (6 atoms): 15 s on 32 vCPUs (AMD EPYC).", "r²SCAN band edges, in the primitive cell, 2 runs (6 atoms): 6 to 10 s each on 32 vCPUs (AMD EPYC).", "HSE06 relaxation, in the main cell, 7 runs: 8 to 21 s each on one H100.", "r²SCAN relaxation, in the large cell, 4 runs: 6 to 15 s each on one H100."]}